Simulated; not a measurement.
{"formula": "CrHfSe4", "space_group": "C2/m", "property": "relaxed structure and formation energy", "method": {"name": "r²SCAN+rVV10", "program": "dft", "known_error": "On layered crystals in our tests, it missed measured formation enthalpies by 0.08 eV per atom and volumes by 1.9% on average. Its competing phases and elements may have used any of our builds. Put on one zero, their energies agreed within 0.13 meV per atom in nine of ten, but about one magnetic run in fifty ended in another state."}, "notes": ["A learned potential took the relaxation's first steps, and DFT finished it. No distortion of lower symmetry was looked for, except any that an order of spins or orbitals brings, so the crystal may be unstable against one.", "The values with spin–orbit coupling rest on a further run, with no atom moved and the spins started along c. All the others leave it out.", "The hull is built from a list of measured and predicted phases of these elements, in the same method. Most of those were relaxed by a learned potential and then loosely by DFT, which in a few left the potential's cell as it was.", "In our tests the cohesive energies of 22 transition metals missed by 0.4 eV per atom on average, and a compound carries its elements' errors in proportion.", "The states at the Fermi level are averaged over about 0.1 eV.", "A label such as Se1 counts that element's sites, in the structure's order.", "Our list of phases has no other structure of this formula, so none was compared.", "Without a U, r²SCAN+rVV10 can turn an insulating sulfide or selenide with moments into a metal, as r²SCAN did GaV₄S₈ in our tests, though most such metals had no gap in HSE06 either.", "r²SCAN+rVV10 can give a metal moments that are too large, or that the real one lacks, and can choose the wrong order."], "values": {"formation_energy_eV_per_atom": -1.054, "energy_above_hull_meV_per_atom": 71, "cohesive_energy_eV_per_atom": 4.59, "band_gap_eV": 0.0, "states_at_fermi_level_per_eV_per_atom": 0.44, "unenhanced_sommerfeld_coefficient_mJ_per_K2_per_mol_of_atoms": 1.03, "density_g_per_cm3": 6.52, "volume_Å3_per_atom": 23.21, "magnetic_order": "ferromagnetic", "kind_of_order_is_decided_in_this_method": true, "net_moment_μB_per_formula_unit": 2.39, "formation_energy_with_spin_orbit_eV_per_atom": -1.057, "band_gap_with_spin_orbit_eV": 0.0, "states_at_fermi_level_with_spin_orbit_per_eV_per_atom": 0.43, "dimensions_of_bonding": 2, "is_polar": false, "nearest_neighbours_Å": {"Cr–Se": 2.53, "Hf–Se": 2.63}, "neighbours": {"Cr": "6 Se (4 at 2.53 and 2 at 2.54 Å) [CrSe₆ octahedron, angles 85 to 95°]", "Hf": "6 Se (2 at 2.63 and 4 at 2.64 Å) [HfSe₆ octahedron]", "Se1": "1 Cr at 2.54 Å and 2 Hf at 2.64 Å", "Se2": "2 Cr at 2.53 Å and 1 Hf at 2.63 Å"}, "shortest_distances_of_other_pairs_Å": {"Cr–Hf": 3.58, "Cr–Cr": 3.65, "Hf–Hf": 3.65}, "lowest_mixture_of_other_formulas": [{"formula": "Cr2Se3", "space_group": "R-3", "share_of_atoms": 0.417, "formation_energy_eV_per_atom": -0.834, "structure_is_from": "the Materials Project"}, {"formula": "HfSe3", "space_group": "P2_1/m", "share_of_atoms": 0.333, "formation_energy_eV_per_atom": -1.173, "structure_is_from": "the Materials Project"}, {"formula": "HfSe2", "space_group": "P-3m1", "share_of_atoms": 0.25, "formation_energy_eV_per_atom": -1.545, "structure_is_from": "the Materials Project"}], "energy_above_that_mixture_meV_per_atom": 71}, "structure": {"cell": {"a": 12.566, "b": 3.647, "c": 6.153, "beta": 98.97}, "sites": [["Cr", "2a", 0, 0, 0], ["Hf", "2d", 0, 0.5, 0.5], ["Se", "4i", 0.127, 0, 0.3638], ["Se", "4i", 0.379, 0, 0.1105]], "relaxed_in": "r²SCAN+rVV10", "before_relaxation": {"source": "a calculated one from the Alexandria database", "space_group": "C2/m", "cell": {"a": 14.216, "b": 3.636, "c": 6.124, "beta": 97.11}, "sites": [["Cr", "2a", 0, 0, 0], ["Hf", "2d", 0, 0.5, 0.5], ["Se", "4i", 0.1144, 0, 0.3555], ["Se", "4i", 0.3921, 0, 0.1157]]}}, "notes_on_the_results": {"notes": ["Through its 6 Se, Cr shares edges with 2 Cr and 4 Hf. Through its 6 Se, Hf shares edges with 4 Cr and 2 Hf.", "The strongest bonds, judged by their lengths, form layers, and the shortest contact between those is Se–Se at 3.74 Å.", "The formation energy is relative to antiferromagnetic bcc Cr, hcp Hf and trigonal Se."]}, "run_times": {"relaxation_and_ground_state": ["The learned potential PET-OMat, first guess at the structure, which DFT may not use (6 atoms): 11 s on 4 vCPUs (Intel Xeon).", "r²SCAN+rVV10 single point, 3 runs (6 atoms): from 9 s (240 k-points, light settings) to 16 s (200 k-points, spin-polarised, light settings) on 4 vCPUs (Intel Xeon), summing to 36 s.", "r²SCAN+rVV10 single point, 17 runs (spin-polarised, light settings): from 6 s (6 atoms, 240 k-points) to 45 s (24 atoms, 72 k-points) on 16 vCPUs, summing to 4.0 min.", "r²SCAN+rVV10 relaxation, 4 runs (spin-polarised): from 11 s (6 atoms, 270 k-points, 2 steps) to 42 s (6 atoms, 640 k-points, 6 steps) on 16 vCPUs (AMD EPYC), summing to 2.0 min.", "r²SCAN+rVV10 single point with band energies (6 atoms, 640 k-points, bands at 414 k-points, spin-polarised): 22 s on 16 vCPUs (AMD EPYC).", "r²SCAN+rVV10 single point with density of states (6 atoms, 128 k-points, 1,024-point k-mesh for the density of states, spin-polarised): 12 s on 16 vCPUs (AMD EPYC).", "r²SCAN+rVV10+SOC single point with density of states (6 atoms, 128 k-points, 1,024-point k-mesh for the density of states): 33 s on 16 vCPUs (AMD EPYC).", "Together these used 1.9 vCPU-hours."]}}